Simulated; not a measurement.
{"formula": "Ag3Zn4", "space_group": "P6_3/m", "property": "relaxed structure and formation energy", "method": {"name": "r²SCAN", "program": "dft", "known_error": "On alloys and other crystals with few anions or none in our tests, it missed measured formation enthalpies by 0.05 eV per atom and volumes by 1.5% on average. Its competing phases and elements may have used any of our builds. Put on one zero, their energies agreed within 0.13 meV per atom in nine of ten, but about one magnetic run in fifty ended in another state."}, "notes": ["A learned potential took the relaxation's first steps, and DFT finished it. No distortion of lower symmetry was looked for, except any that an order of spins or orbitals brings, so the crystal may be unstable against one.", "The hull is built from a list of measured and predicted phases of these elements, in the same method. Most of those were relaxed by a learned potential and then loosely by DFT, which in a few left the potential's cell as it was.", "In our tests the cohesive energies of 22 transition metals missed by 0.4 eV per atom on average, and a compound carries its elements' errors in proportion.", "The states at the Fermi level are averaged over about 0.1 eV.", "A label such as Zn1 counts that element's sites, in the structure's order.", "The formation energy is relative to fcc Ag and hcp Zn.", "Our list of phases has no other structure of this formula, so none was compared."], "structure": {"cell": {"a": 7.436, "c": 4.491}, "sites": [["Ag", "6h", 0.461, 0.093, 0.25], ["Zn", "2c", "1/3", "2/3", 0.25], ["Zn", "6h", 0.0456, 0.8129, 0.25]], "relaxed_in": "r²SCAN", "before_relaxation": {"source": "a calculated one from the Open Quantum Materials Database", "space_group": "P6_3/m", "cell": {"a": 7.505, "c": 4.553}, "sites": [["Ag", "6h", 0.4617, 0.0927, 0.25], ["Zn", "2c", "1/3", "2/3", 0.25], ["Zn", "6h", 0.0459, 0.8128, 0.25]]}}, "values": {"formation_energy_eV_per_atom": -0.033, "energy_above_hull_meV_per_atom": 18, "cohesive_energy_eV_per_atom": 2.1, "band_gap_eV": 0.0, "states_at_fermi_level_per_eV_per_atom": 0.26, "unenhanced_sommerfeld_coefficient_mJ_per_K2_per_mol_of_atoms": 0.62, "density_g_per_cm3": 9.04, "volume_Å3_per_atom": 15.36, "magnetic_order": "none", "dimensions_of_bonding": 3, "is_polar": false, "nearest_neighbours_Å": {"Ag–Zn": 2.71}, "neighbours": {"Ag": "8 Zn at 2.71 to 2.93 Å and 4 Ag (2 at 2.84 and 2 at 2.90 Å) [anticuboctahedron]", "Zn1": "9 Ag (6 at 2.80 and 3 at 2.82 Å) and 3 Zn at 2.84 Å [anticuboctahedron]", "Zn2": "5 Ag (1 at 2.71, 3 at 2.73 and 1 at 2.93 Å) and 7 Zn (6 at 2.75 and 1 at 2.84 Å) [anticuboctahedron]"}, "lowest_mixture_of_other_formulas": [{"formula": "Ag6Zn7", "space_group": "R-3m", "share_of_atoms": 0.743, "formation_energy_eV_per_atom": -0.052, "structure_is_from": "Alexandria"}, {"formula": "AgZn2", "space_group": "Fd-3m", "share_of_atoms": 0.257, "formation_energy_eV_per_atom": -0.048, "structure_is_by_analogy": true}], "energy_above_that_mixture_meV_per_atom": 18}, "notes_on_the_results": {"notes": ["The relaxed crystal is itself among the listed phases, one from OQMD.", "No lower state came from starting with parallel spins."]}, "run_times": {"relaxation_and_ground_state": ["The learned potential PET-MAD, first guess at the structure, which DFT may not use (14 atoms): 12 s on 4 vCPUs (AMD EPYC).", "r²SCAN single point, 4 runs (14 atoms): from 7 s (45 k-points, spin-polarised) to 25 s (200 k-points, spin-polarised, light settings) on 4 vCPUs, summing to 51 s.", "r²SCAN single point (14 atoms, 539 k-points): 10 s on 16 vCPUs (Intel Xeon).", "r²SCAN relaxation (14 atoms, 200 k-points, 8 steps): 29 s on 4 vCPUs (AMD EPYC).", "r²SCAN relaxation (14 atoms, 539 k-points, 6 steps): 3 s on one H100 GPU.", "r²SCAN single point with band energies (14 atoms, 243 k-points, bands at 138 k-points): 31 s on 4 vCPUs (AMD EPYC 9R45).", "Together these used 11 vCPU-minutes and 3 s of an H100."]}}